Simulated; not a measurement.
{"formula": "NaNpSnBr6", "space_group": "P-31c", "property": "relaxed structure and formation energy", "method": {"name": "r²SCAN+U (U = 1 eV on Np)", "program": "dft", "known_error": "On 18 oxides and halides of Np and Pu in our tests, each left out of the fit of its elements' energies, it missed measured formation enthalpies by 0.04 eV per atom on average, but, partly against estimated enthalpies, it put some halides 0.05 to 0.27 too low."}, "notes": ["A learned potential took the relaxation's first steps, and DFT finished it. No distortion of lower symmetry was looked for, except any that an order of spins or orbitals brings, so the crystal may be unstable against one.", "The values with spin–orbit coupling rest on a further run, with no atom moved and the spins started along c. All the others leave it out.", "The hull is built from a list of measured and predicted phases of these elements, in the same method. Most of those were relaxed by a learned potential and then loosely by DFT, which in a few left the potential's cell as it was.", "The energies of the metals with a U, and of O₂, F₂ and Cl₂, each have a shift that is fitted to measured formation enthalpies.", "In our tests on halides, partly against estimated enthalpies, the method favoured trivalent Np too much, by up to 0.25 eV per atom, which bears on the energy above the hull.", "Through its 6 Br, Na shares edges with 3 Np, and corners with 6 Sn. Through its 6 Br, Np shares edges with 3 Na, and corners with 6 Sn. Through its 6 Br, Sn shares corners with 6 Na and 6 Np.", "The formation energy is relative to bcc Na, Np's fitted energy, grey Sn and solid Br₂.", "Our list of phases has no other structure of this formula, so none was compared.", "The moments on neptunium are the spins alone, without the orbital moment, which opposes the spin and is usually as large or larger. The real moments on neptunium, and their order, may be quite different, or they may vanish.", "Neptunium has no stable isotope, so this crystal is radioactive.", "The formation energy isn't corrected for spin–orbit coupling.", "In our tests on NpO₂ and PuO₂, the gap in r²SCAN+U was 0.9 to 1.4 eV too narrow (against the measured gaps in McCleskey et al., J. Appl. Phys. 113, 013515, 2013).", "With spin–orbit coupling a gap in r²SCAN+U is usually too narrow, so it needn't be nearer the real one than the gap without.", "r²SCAN+U can choose the wrong magnetic order, or give one to a crystal that really has none."], "caution": "Some of these results are doubtful; see the notes after them.", "structure": {"cell": {"a": 7.344, "c": 13.192}, "sites": [["Na", "2c", "1/3", "2/3", 0.25], ["Np", "2d", "2/3", "1/3", 0.25], ["Sn", "2b", 0, 0, 0], ["Br", "12i", 0.0052, 0.3448, 0.6239]], "relaxed_in": "r²SCAN+U (U = 1 eV on Np)", "before_relaxation": {"source": "a calculated one from the Alexandria database", "space_group": "P-31c", "cell": {"a": 7.391, "c": 13.317}, "sites": [["Na", "2c", "1/3", "2/3", 0.25], ["Np", "2d", "2/3", "1/3", 0.25], ["Sn", "2b", 0, 0, 0], ["Br", "12i", 0.0115, 0.3475, 0.6251]]}}, "values": {"formation_energy_eV_per_atom": -1.515, "energy_above_hull_meV_per_atom": 42, "band_gap_eV": 2.52, "gap_is_direct": false, "least_direct_gap_eV": 2.61, "density_g_per_cm3": 4.62, "volume_Å3_per_atom": 34.24, "magnetic_order": "ferromagnetic", "kind_of_order_is_decided_in_this_method": false, "net_moment_μB_per_formula_unit": 4.0, "band_gap_with_spin_orbit_eV": 2.26, "dimensions_of_bonding": 3, "is_polar": false, "nearest_neighbours_Å": {"Np–Br": 2.91, "Na–Br": 2.96, "Sn–Br": 3.0}, "neighbours": {"Na": "6 Br at 2.96 Å [NaBr₆ octahedron]", "Np": "6 Br at 2.91 Å [NpBr₆ octahedron]", "Sn": "6 Br at 3.00 Å [SnBr₆ octahedron, angles 87 to 93°]", "Br": "1 Np at 2.91 Å, 1 Na at 2.96 Å and 1 Sn at 3.00 Å"}, "lowest_mixture_of_other_formulas": [{"formula": "NpBr3", "space_group": "P6_3/m", "share_of_atoms": 0.444, "formation_energy_eV_per_atom": -1.975, "structure_is_from": "the Materials Project"}, {"formula": "SnBr2", "space_group": "Pnma", "share_of_atoms": 0.333, "formation_energy_eV_per_atom": -0.831, "structure_is_from": "the Materials Project"}, {"formula": "NaBr", "space_group": "Fm-3m", "share_of_atoms": 0.222, "formation_energy_eV_per_atom": -1.807, "structure_is_from": "the Materials Project"}], "energy_above_that_mixture_meV_per_atom": 42}, "notes_on_the_results": {"notes": ["The magnetic order is undecided, since the lowest states are too close to rank with confidence. The spins lie 7.3 Å or more apart and hardly couple, so they would be paramagnetic at all but the lowest temperatures.", "The gap depends on the order: in r²SCAN+U and on the same k-points, another state, with opposed spins and no net moment, has a gap that is 0.11 eV wider.", "Occupations of the f shells' natural orbitals, out of 1 for each spin, with U = 1 eV on Np: Np, majority 1.00 × 4, 0.04 × 2, 0.01 and minority 0.03 × 3, 0.01 × 3, 0.00. These 5f orbitals are found without spin–orbit coupling, which would mix them, so the real states are combinations of them.", "The electrons with a U may settle in several states, and this is the lowest that a search found in this cell.", "The band gap is indirect, from Γ to M. Both edges of the gap belong to the majority spin. The least direct gap within one spin lies at Γ."]}, "run_times": {"relaxation_and_ground_state": ["The learned potential PET-OMat, first guess at the structure, which DFT may not use (18 atoms): 7 s on 4 vCPUs (AMD EPYC).", "r²SCAN+U single point, 7 runs (18 atoms, spin-polarised): from 52 s (12 k-points, light settings) to 1.9 min (18 k-points) on 4 vCPUs (Intel Xeon), summing to 9.5 min.", "r²SCAN+U single point, 6 runs (spin-polarised): from 34 s (18 atoms, 75 k-points) to 92 s (36 atoms, 16 k-points, light settings) on 16 vCPUs (Intel Xeon), summing to 6.4 min.", "r²SCAN+U search for the lowest filling of the orbitals, 2 runs (18 atoms, 2×2×2 k-mesh, spin-polarised, light settings): 50 to 62 s each on 4 vCPUs (Intel Xeon).", "r²SCAN+U relaxation (18 atoms, 18 k-points, spin-polarised, 5 steps): 37 s on 16 vCPUs (AMD EPYC).", "r²SCAN+U single point with band energies, 3 runs (18 atoms, spin-polarised): from 30 s (12 k-points, bands at 10 k-points) to 38 s (75 k-points, bands at 26 k-points) on 16 vCPUs (Intel Xeon), summing to 1.7 min.", "r²SCAN+U+SOC single point with band energies, 2 runs (18 atoms, 12 k-points): 2.1 min (bands at 10 k-points) and 19 min (with a search for the band edges over many further k-points) on 16 vCPUs (Intel Xeon).", "Together these used 8.7 vCPU-hours."]}}